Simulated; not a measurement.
{"formula": "Na3CdIn2O6", "space_group": "C2/m", "property": "magnetic ground state among collinear orders", "method": {"name": "r²SCAN", "program": "dft", "known_error": "On oxides and halides that come out as metals without a U in our tests, it told rightly whether a magnet has a net moment or is an antiferromagnet in 25 of 44, and gave moments to 32 of 38 that have no magnetic order. Its competing phases and elements may have used any of our builds. Put on one zero, their energies agreed within 0.13 meV per atom in nine of ten, but about one magnetic run in fifty ended in another state."}, "notes": ["The moments are spins alone, and a site's is that within a sphere whose radius is about 0.4 of its atom's shortest bond.", "A label such as O1 counts that element's sites, in the structure's order.", "r²SCAN can give a metal moments that are too large, or that the real one lacks, and can choose the wrong order."], "caution": "Some of these results are doubtful; see the notes after them.", "values": {"magnetic_order": "ferromagnetic", "kind_of_order_is_decided_in_this_method": false, "net_moment_μB_per_formula_unit": 1.0, "magnetisation_T": 0.078, "site_moments_μB": {"Cd": 0.11, "O1": 0.05, "O2": 0.2}, "spin_polarisation_at_fermi_level_percent": -100, "whole_band_gap_of_the_insulating_spin_eV": 2.78, "list_of_orders": [{"order": "parallel spins", "energy_meV_per_magnetic_atom": 0}, {"order": "spins opposed in none of the O2–O2 pairs at 2.96 Å, all at 3.61 Å and all at 4.89 Å", "energy_meV_per_magnetic_atom": 3.4}, {"order": "spins opposed in all of the O2–O2 pairs at 2.96 Å, half at 3.61 Å and all at 4.89 Å", "energy_meV_per_magnetic_atom": 8.9}, {"order": "spins opposed in all of the O2–O2 pairs at 2.96 Å, half at 3.61 Å and none at 4.89 Å", "energy_meV_per_magnetic_atom": 9.6}]}, "structure": {"cell": {"a": 5.697, "b": 9.693, "c": 5.793, "beta": 109.99}, "sites": [["Na", "2a", 0, 0, 0], ["Na", "4g", 0, 0.3384, 0], ["Cd", "2d", 0, 0.5, 0.5], ["In", "4h", 0, 0.164, 0.5], ["O", "4i", 0.2247, 0, 0.7241], ["O", "8j", 0.2404, 0.3293, 0.7149]], "relaxed_in": "r²SCAN", "starting_structure": "a calculated one from the Alexandria database"}, "ground_state": {"method": "r²SCAN", "program": "dft", "energy_above_hull_meV_per_atom": 42}, "notes_on_the_results": {"notes": ["By their coarse meshes of k-points, the list's energies can be several meV off.", "The polarisation is averaged over about 0.1 eV, and is negative since it favours the minority spin.", "The magnetic order is undecided, since the lowest states are too close to rank with confidence. One of them has opposed spins and no net moment, and the values are for another.", "This is the lowest state found from 17 collinear starts. The list's distances and energies, per Cd, are from rougher runs with fewer k-points, on the structure relaxed from parallel spins. With the two compared states relaxed and with the full k-points, the best other state lies 1.8 meV per Cd higher. The list leaves out the state without moments, which lies at +119.", "The ground state's Fermi level lies about 0.3 eV below a gap of about 2.2 eV, with 1 hole between them for every 12 atoms. It is a half-metal, with its gap in the majority spin. The crystal's carriers and moments are those of holes in its anions' p bands. A functional without exact exchange spreads such holes too far, and so can a hybrid on the same symmetric structure. A real crystal would probably trap them, on single anions or in bonds between two, and not be a magnetic metal."]}}